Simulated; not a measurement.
{"molecule": "Sc(MeCp)", "what": "How (methylcyclopentadienyl)scandium ionises, takes up an electron and breaks into ions, in the gas", "formula": "C6H7Sc", "ligands": {"MeCp": "methylcyclopentadienyl"}, "about": "Each species is calculated as one molecule in vacuum, in its lowest form found. Molecules are chosen to fill series, and some have never been made.", "series": ["The ions of M(MeCp), in the gas", "The ions of ScX, in the gas", "The ions of Sc(MeCp)ₙ, in the gas", "Ions by the loss of MeCp from M(MeCp), in the gas", "Ions by the loss of X from ScX, in the gas", "Ions by the loss of MeCp from Sc(MeCp)ₙ, in the gas"], "method": {"program": "PySCF 2.15.1, with density fitting. Our own code converges most of its orbitals, by direct minimisation, moves the atoms, and does some of its sums in a faster order.", "structures": "Relaxed in ωB97X-D3(BJ) and def2-TZVP (def2-SVP on C and H past 12 atoms), with core potentials beyond Kr, and with diffuse s and p functions for an anion. Differences of its forces gave the harmonic vibrations. Hirshfeld's charges and spins rest on spherical, spin-restricted Hartree–Fock atoms in their ground configurations, with fractional fillings.", "search": "A neutral's shapes, conformers and spins were searched with the learned potential OrbMol-v2, and then with DFT. Each ion was relaxed in its likely spins, first in def2-SVP, from the neutral's structure, from forms that the potential proposed and, with up to 8 atoms, from stretched and bent ones. It's the lowest form that any start reached, even if its bonds changed. Other isomers weren't searched for, and may lie lower.", "energies": "Differences of single points on those structures, with all electrons and scalar relativity (X2C), in x2c-TZVPPall with diffuse s, p and d functions (on H, x2c-TZVPall with a diffuse s). Each electronic state is the lowest found in ωB97X-D3(BJ), and the other methods start from it. Open shells are unrestricted, and so is a singlet where that was found to lower it. The main method is ωB97M-V, whose VV10 term is added after convergence, and B2GP-PLYP is a double hybrid. Each species has the spin that is lowest in ωB97M-V, unless all three other functionals put another lower. PBE0, and r²SCAN more so, tend to spread a hole or an extra electron too widely, which makes such ions too stable. An anion counts only if it holds its electron, in ωB97M-V and at its own structure, since the energy of one that doesn't depends on the basis.", "CCSD(T)": "On BHandHLYP's determinant of the same state, in x2c-QZVPPall with diffuse s to f functions (on H, x2c-TZVPPall with diffuse s and p). The empty orbitals are cut to the natural ones with fillings over about 10⁻⁴, and MP2 adds the rest. The valence is correlated, with the outer core of groups 1 to 12 and the filled d shell of groups 13 and 14. It isn't extrapolated to a complete basis.", "shared_terms": "Every method's value includes the same spin–orbit shift, from two-component X2C with Boettger's screening, in a split-valence basis, with 30% exact and 70% non-collinear Slater exchange, whose spin part is scaled where a transition metal's spin would otherwise change. In tests that scaling itself lowered a state by up to 0.14 eV (2% of an ionisation energy), and which states had it isn't recorded. The shift can also miss much of a degenerate level's lowering, which matters most in small radicals of heavy metals. Adiabatic values and thresholds are for 0 K, with the same unscaled zero-point energies. Vertical ones have none. An affinity is positive where the anion lies below the neutral.", "neutrals_whose_search_was_refined_in_PBE0-D3(BJ)_in_dft": ["MeCp"]}, "checks_against_measurements": ["On 24 measured vertical ionisation energies of transition metals' compounds (d⁰ and d¹⁰ halides and oxides, metallocenes and two carbonyls), ωB97M-V is off by a mean of 0.22 eV (2.3%), which passes the limit of 5% that was set beforehand, as do its trends. It had no case like this one, so this counts as unchecked.", "On 23 measured adiabatic ionisation energies of transition metals' compounds (small oxides, carbonyls, Cp compounds and three monofluorides), ωB97M-V is off by a mean of 0.22 eV (2.9%), which passes the limit of 5% that was set beforehand, as do its trends. It had no case like this one, so this counts as unchecked.", "On 36 measured adiabatic electron affinities of transition metals' compounds (mostly oxides and carbonyls, with only two halides), ωB97M-V is off by a mean of 0.20 eV (9.8%), which passes the limit of 12% that was set beforehand, as do its trends. It had no case like this one, so this counts as unchecked.", "On 14 measured vertical detachment energies (two thirds of them of metal halides' closed-shell anions), ωB97M-V is off by a mean of 0.13 eV (2.7%), but that is too few to judge. It gave no value for 1 more. Its mean signed error is -2.0%, and its largest is 0.22 eV. Its differences between related molecules are 17% off, and 5 of the 5 that are clearly not zero have the right sign. The other methods' mean errors are PBE0-D3(BJ) 11.1% on 14, r²SCAN-D4 15.0% on 14, B2GP-PLYP-D3(BJ) 5.4% on 14, CCSD(T) 1.2% on 14.", "On 16 measured thresholds of dissociative ionisation (of halomethanes, three hydrides and three carbonyls), ωB97M-V is off by a mean of 0.25 eV (2.1%), which passes the limit of 3% that was set beforehand, as do its trends. It had no case like this one, so this counts as unchecked.", "Vertical affinities and the other thresholds have no check of their own."], "check_of_the_search": "120 of these molecules, of up to 25 atoms, were drawn at random and calculated again from other starts, with twice the search. Of 63 main-group ones, 59 kept their ionisation energies and adiabatic affinity within 0.05 eV (about 0.5% of an ionisation energy), and in 1 a value changed by over 0.2 eV or only one search found the ion. Of 57 with a transition metal, 54 kept their ionisation energies and adiabatic affinity within 0.05 eV (about 0.5% of an ionisation energy), and in none a value changed by over 0.2 eV or only one search found the ion.", "check_in_a_second_code": "Psi4 1.11 repeated ωB97M-V's single points for 56 small molecules drawn at random, from its own first guess and with no search for the electronic state. Of 99 adiabatic ionisation energies and affinities, 88 agree within 0.02 eV (about 0.2% of an ionisation energy, or 1% of an affinity), and 9 differ by over 0.1 eV. In 8 of those Psi4's total energies are the higher, as they would be if it stopped in a higher state. The median difference is 0.3 meV. ", "doubts": ["Some of these results are doubtful; see the notes after them."], "ionisation": {"vertical_ionisation_energy": {"eV": {"ωB97M-V": 5.29, "PBE0-D3(BJ)": 5.42, "r²SCAN-D4": 5.44, "B2GP-PLYP-D3(BJ)": 5.41, "CCSD(T)": 5.5}, "agreement": "They agree on its sign, and span 0.21 eV (4% of ωB97M-V's).", "of_which_eV": {"spin–orbit": 0.0}}, "adiabatic_ionisation_energy": {"eV": {"ωB97M-V": 5.26, "PBE0-D3(BJ)": 5.36, "r²SCAN-D4": 5.41, "B2GP-PLYP-D3(BJ)": 5.38, "CCSD(T)": 5.44}, "agreement": "They agree on its sign, and span 0.18 eV (3% of ωB97M-V's).", "of_which_eV": {"zero-point": 0.01, "spin–orbit": 0.0}}, "the_ion's_relaxation_from_the_neutral's_structure_in_ωB97M-V_eV": -0.04, "the_orbital_that_is_emptied_in_ωB97M-V": {"percent_on": {"Sc 4s": 86, "beyond the free atoms' filled and partly filled shells": 10}, "rms_radius_Å": 2.1, "without_that_electron_it_is_a": "doublet"}}, "attachment": {"vertical_electron_affinity": {"eV": {"ωB97M-V": 0.58, "PBE0-D3(BJ)": 0.48, "r²SCAN-D4": 0.48, "B2GP-PLYP-D3(BJ)": 0.51, "CCSD(T)": 0.76}, "agreement": "They agree on its sign, and span 0.28 eV (48% of ωB97M-V's).", "of_which_eV": {"spin–orbit": 0.0}}, "adiabatic_electron_affinity": {"eV": {"ωB97M-V": 0.67, "PBE0-D3(BJ)": 0.54, "r²SCAN-D4": 0.53, "B2GP-PLYP-D3(BJ)": 0.61, "CCSD(T)": 0.82}, "agreement": "They agree on its sign, and span 0.29 eV (43% of ωB97M-V's).", "of_which_eV": {"zero-point": 0.03, "spin–orbit": 0.0}}, "anion's_vertical_detachment_energy": {"eV": {"ωB97M-V": 0.66, "PBE0-D3(BJ)": 0.56, "r²SCAN-D4": 0.55, "B2GP-PLYP-D3(BJ)": 0.6, "CCSD(T)": 0.84}, "agreement": "They agree on its sign, and span 0.29 eV (44% of ωB97M-V's).", "of_which_eV": {"spin–orbit": 0.0}}, "the_ion's_relaxation_from_the_neutral's_structure_in_ωB97M-V_eV": -0.06, "the_extra_electron's_orbital_in_the_relaxed_anion_in_ωB97M-V": {"percent_on": {"Sc 4s": 76, "beyond the free atoms' filled and partly filled shells": 21}, "rms_radius_Å": 2.9, "without_that_electron_it_is_a": "triplet"}}, "breaking": {"a_threshold_is": "The least energy that an electron has to bring, for two parts at rest in their lowest forms. An ion can appear later than that, since no barrier or rate of breaking is calculated, and attachment happens only at the molecule's resonances, which aren't calculated either. A negative threshold means that the step gives out energy. To break a bond into neutrals or an ion pair, an electron usually has to excite the molecule first, which can take several eV more than the energy given. Only the breaks that are listed were calculated, and another, such as one within a ligand or the loss of H2 or HX, may need less.", "breaks": [{"parts": [{"species": "Sc", "name": "scandium atom", "spins": {"Sc": "doublet", "Sc⁺": "triplet"}, "in_ωB97M-V_eV": {"adiabatic ionisation energy": 6.47}, "notes": ["The lowest form found of Sc⁻ doesn't hold its electron in ωB97M-V."]}, {"species": "MeCp", "name": "methylcyclopentadienyl radical", "spins": {"MeCp": "doublet", "MeCp⁺": "triplet", "MeCp⁻": "singlet"}, "in_ωB97M-V_eV": {"adiabatic ionisation energy": 8.0, "adiabatic electron affinity": 1.6}}], "thresholds": [{"bond dissociation energy at 0 K": "Sc(MeCp) → Sc + MeCp", "eV": {"ωB97M-V": 3.31, "PBE0-D3(BJ)": 3.67, "r²SCAN-D4": 3.84, "B2GP-PLYP-D3(BJ)": 3.43, "CCSD(T)": 3.54}, "agreement": "They agree on its sign, and span 0.53 eV (16% of ωB97M-V's).", "of_which_eV": {"zero-point": -0.11, "spin–orbit": 0.0}}, {"dissociative ionisation": "e⁻ + Sc(MeCp) → Sc⁺ + MeCp + 2 e⁻", "eV": {"ωB97M-V": 9.78, "PBE0-D3(BJ)": 10.0, "r²SCAN-D4": 9.96, "B2GP-PLYP-D3(BJ)": 9.9, "CCSD(T)": 10.1}, "agreement": "They agree on its sign, and span 0.32 eV (3% of ωB97M-V's).", "of_which_eV": {"zero-point": -0.11, "spin–orbit": 0.0}, "dissociation_energy_of_Sc(MeCp)⁺_into_these_in_ωB97M-V_eV": 4.52}, {"dissociative ionisation": "e⁻ + Sc(MeCp) → Sc + MeCp⁺ + 2 e⁻", "eV": {"ωB97M-V": 11.31, "PBE0-D3(BJ)": 11.57, "r²SCAN-D4": 11.68, "B2GP-PLYP-D3(BJ)": 11.31, "CCSD(T)": 11.62}, "agreement": "They agree on its sign, and span 0.37 eV (3% of ωB97M-V's).", "of_which_eV": {"zero-point": -0.08, "spin–orbit": 0.0}, "dissociation_energy_of_Sc(MeCp)⁺_into_these_in_ωB97M-V_eV": 6.05}, {"dissociative attachment": "e⁻ + Sc(MeCp) → Sc + MeCp⁻", "eV": {"ωB97M-V": 1.71, "PBE0-D3(BJ)": 2.12, "r²SCAN-D4": 2.33, "B2GP-PLYP-D3(BJ)": 1.78, "CCSD(T)": 1.88}, "agreement": "They agree on its sign, and span 0.62 eV (36% of ωB97M-V's).", "of_which_eV": {"zero-point": -0.13, "spin–orbit": 0.0}, "dissociation_energy_of_Sc(MeCp)⁻_into_these_in_ωB97M-V_eV": 2.37}, {"ion pair": "e⁻ + Sc(MeCp) → Sc⁺ + MeCp⁻ + e⁻", "eV": {"ωB97M-V": 8.18, "PBE0-D3(BJ)": 8.46, "r²SCAN-D4": 8.46, "B2GP-PLYP-D3(BJ)": 8.25, "CCSD(T)": 8.44}, "agreement": "They agree on its sign, and span 0.28 eV (3% of ωB97M-V's).", "of_which_eV": {"zero-point": -0.13, "spin–orbit": 0.0}}]}], "notes": ["In ωB97M-V the lowest dissociative ionisation here is e⁻ + Sc(MeCp) → Sc⁺ + MeCp + 2 e⁻, at 9.78 eV. It's the lowest in the other methods too."]}, "structures": [{"species": "Sc(MeCp)", "spin": "triplet", "⟨S²⟩_in_ωB97M-V": 2.0, "spins_relaxed": ["singlet", "triplet"], "electronic_energies_of_other_low_spins_over_this_one_eV": {"singlet": {"ωB97M-V": 0.11, "PBE0-D3(BJ)": 0.21, "r²SCAN-D4": 0.19, "B2GP-PLYP-D3(BJ)": 0.14, "note": "This is a mixture of spins (⟨S²⟩ is 1.00 in ωB97M-V), so the pure singlet's gap may differ much. It's probably about twice as large."}}, "starts_relaxed": {"by the learned potential": 50, "by DFT": 2}, "in_ωB97X-D3(BJ)": {"parts": [{"part": "Sc", "count": 1, "Hirshfeld_charge_e": 0.15, "Hirshfeld_spin": 1.82}, {"part": "MeCp", "count": 1, "distances_Å": {"Sc–C": [2.393, 2.396, 2.436, 2.441, 2.48]}, "Hirshfeld_charge_e": -0.15, "Hirshfeld_spin": 0.18}], "zero_point_energy_eV": 3.041, "atoms_Å": "Sc 0.000 0.000 0.000; C 0.668 2.340 -0.195; C 0.355 2.155 1.175; C -0.737 2.851 1.941; C 1.270 1.204 1.696; C 2.156 0.808 0.653; C 1.782 1.515 -0.523; H 0.141 3.009 -0.877; H -1.124 2.219 2.756; H -1.580 3.119 1.286; H -0.361 3.783 2.394; H 1.290 0.846 2.727; H 2.988 0.110 0.749; H 2.273 1.457 -1.494"}}, {"species": "Sc(MeCp)⁺", "spin": "doublet", "⟨S²⟩_in_ωB97M-V": 0.75, "spins_relaxed": ["doublet", "quartet"], "starts_relaxed": {"by the learned potential": 28, "by DFT": 4}, "in_ωB97X-D3(BJ)": {"parts": [{"part": "Sc", "count": 1, "Hirshfeld_charge_e": 0.88, "Hirshfeld_spin": 0.9}, {"part": "MeCp", "count": 1, "distances_Å": {"Sc–C": [2.315, 2.315, 2.358, 2.359, 2.406]}, "Hirshfeld_charge_e": 0.12, "Hirshfeld_spin": 0.1}], "zero_point_energy_eV": 3.051, "atoms_Å": "Sc 0.000 0.000 0.000; C -0.587 -2.222 0.532; C 0.410 -1.855 1.476; C 1.750 -2.513 1.659; C -0.101 -0.763 2.229; C -1.419 -0.467 1.769; C -1.722 -1.375 0.712; H -0.503 -3.037 -0.190; H 2.123 -2.952 0.722; H 1.662 -3.333 2.389; H 2.502 -1.811 2.049; H 0.422 -0.258 3.045; H -2.092 0.286 2.185; H -2.668 -1.445 0.172"}}, {"species": "Sc(MeCp)⁻", "spin": "doublet", "⟨S²⟩_in_ωB97M-V": 0.76, "spins_relaxed": ["doublet", "quartet"], "starts_relaxed": {"by the learned potential": 28, "by DFT": 4}, "in_ωB97X-D3(BJ)": {"parts": [{"part": "Sc", "count": 1, "Hirshfeld_charge_e": -0.51, "Hirshfeld_spin": 0.86}, {"part": "MeCp", "count": 1, "distances_Å": {"Sc–C": [2.465, 2.47, 2.511, 2.519, 2.557]}, "Hirshfeld_charge_e": -0.49, "Hirshfeld_spin": 0.14}], "zero_point_energy_eV": 3.015, "atoms_Å": "Sc 0.000 0.000 0.000; C 0.714 2.409 -0.178; C 0.400 2.227 1.190; C -0.699 2.917 1.951; C 1.313 1.280 1.715; C 2.201 0.883 0.675; C 1.827 1.585 -0.502; H 0.173 3.061 -0.868; H -1.099 2.269 2.747; H -1.537 3.180 1.286; H -0.337 3.848 2.423; H 1.320 0.911 2.742; H 3.017 0.166 0.767; H 2.302 1.504 -1.480"}}], "notes_on_the_results": {"doubts": ["In r²SCAN-D4, Sc⁺ slid away from the electronic state that it started in.", "The methods disagree on the spin of MeCp⁺: the singlet is lower in ωB97M-V, by up to 0.04 eV. The relaxed MeCp⁺ is taken as the triplet in every method."]}, "run_times": ["search over shapes, conformers and spins, with the learned potential OrbMol-v2 (14 atoms): 48 s on 4 vCPUs (AMD EPYC).", "ωB97X-D3(BJ) relaxations of a neutral species, with its vibrations, and its single points in four functionals and with spin–orbit coupling, and its ions at that structure, its Hartree–Fock orbitals and its dipole in small fields, in PySCF (14 atoms): 1,493 s on 8 vCPUs (AMD EPYC).", "CCSD(T) in a quadruple-zeta basis, in PySCF, 6 runs (14 atoms): 3,369 to 4,587 s each on 16 vCPUs (AMD EPYC).", "search over the ions' shapes, conformers and spins, with the learned potential OrbMol-v2, 2 runs (13 to 14 atoms): 37 to 146 s each on 4 vCPUs (AMD EPYC).", "ωB97X-D3(BJ) relaxations of a cation, with its vibrations, and its single points in four functionals and with spin–orbit coupling, in PySCF (14 atoms): 487 s on 8 vCPUs (AMD EPYC).", "ωB97X-D3(BJ) relaxations of an anion, with its vibrations, and its single points in four functionals and with spin–orbit coupling, in PySCF (14 atoms): 880 s on 8 vCPUs (AMD EPYC).", "ωB97X-D3(BJ) relaxations of a neutral species, with its vibrations, and its single points in four functionals and with spin–orbit coupling, and its ions at that structure, its Hartree–Fock orbitals and its dipole in small fields, in PySCF, 2 runs (1 to 13 atoms): 86 to 669 s each on 4 vCPUs (AMD EPYC).", "CCSD(T) in a quadruple-zeta basis, in PySCF, 2 runs (1 atoms): 17 to 22 s each on 4 vCPUs (AMD EPYC).", "ωB97X-D3(BJ) relaxations of a cation, with its vibrations, and its single points in four functionals and with spin–orbit coupling, in PySCF, 2 runs (1 to 13 atoms): 31 to 481 s each on 4 vCPUs (AMD EPYC).", "ωB97X-D3(BJ) relaxations of an anion, in PySCF (1 atoms): 58 s on 4 vCPUs (Intel Xeon).", "CCSD(T) in a quadruple-zeta basis, in PySCF, 6 runs (13 atoms): 183 to 767 s each on 8 vCPUs (AMD EPYC).", "ωB97X-D3(BJ) relaxations of an anion, with its vibrations, and its single points in four functionals and with spin–orbit coupling, in PySCF (13 atoms): 534 s on 4 vCPUs (AMD EPYC)."]}